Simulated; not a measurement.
{"formula": "Rh2Pd3Pt2", "space_group": "C2/m", "property": "magnetocrystalline anisotropy and orbital moments", "method": {"name": "r²SCAN with spin–orbit coupling, in the projected form, by second variation, summed by tetrahedra, without the spins' canting", "program": "dft", "known_error": "On 20 ferromagnetic metals in our tests, given their measured structures and orders, it had the measured easy direction for 16 and the anisotropy constant within a factor of two for 10, but another order can reverse its sign. r²SCAN has no unique form for spins that can tilt. On 60 random magnets with small cells, in the DFT code but with smearing, older PAW data and coarser k-meshes, the spin–orbit part in its multicollinear form, which we trust less, differed from the projected form's by a median of 21%, and had the other sign for 6."}, "notes": ["The anisotropy field is 2K/M, the magnetic hardness is √(K/μ₀M²), and the bound on the energy product is for a coercivity as large as that field.", "With so heavy an element, second variation can be a third off a self-consistent result.", "The anisotropy is for 0 K, and includes the dipolar energy. We haven't tested the orbital moments against measurements.", "An element's sites are numbered as they come in the structure.", "The remaining notes are on the crystal's structure and ground state.", "The magnetic orders were compared without spin–orbit coupling, which is strong on Rh, and can change which is lowest.", "r²SCAN can give a metal moments that are too large, or that the real one lacks, and can choose the wrong order."], "structure": {"cell": {"a": 8.71, "b": 3.894, "c": 6.188, "beta": 98.33}, "sites": [["Rh", "4i", 0.4273, 0, 0.2919], ["Pd", "2a", 0, 0, 0], ["Pd", "4i", 0.2861, 0, 0.8569], ["Pt", "4i", 0.1408, 0, 0.4256]], "relaxed_in": "r²SCAN", "starting_structure": "a calculated one from the Alexandria database"}, "values": {"anisotropy_constant_MJ_per_m3": 1.23, "anisotropy_energy_meV_per_magnetic_atom": 0.4, "easy_axis": "b", "hard_axis": "[−0.37 0 1]", "direction_is_clear_of_the_k_point_error": true, "anisotropy_field_T": 5.9, "magnetic_hardness_parameter": 2.37, "bound_on_the_energy_product_kJ_per_m3": 55, "spin_magnetisation_T": 0.52, "orbital_moments_μB": {"spins along b": {"Rh": 0.081, "Pd1": 0.026, "Pd2": 0.032, "Pt": 0.128}, "spins along [1 0 0.86]": {"Rh": 0.061, "Pd1": 0.031, "Pd2": 0.025, "Pt": 0.146}}}, "ground_state": {"method": "r²SCAN", "program": "dft", "energy_above_hull_meV_per_atom": 36, "magnetic_order": "ferromagnetic"}, "notes_on_the_results": {"notes": ["Spin–orbit coupling is added to the collinear state by second variation. In r²SCAN the spin moments within atomic spheres are Rh 1.24, Pd1 0.43, Pd2 0.44, Pt 0.52 μB. The magnetic atoms are taken to be those of Rh.", "The easiest direction is b. Spins along [1 0 0.86] cost 0.399 meV per magnetic atom more, and along [−0.37 0 1], the hardest, 1.114. The barrier between the first two is K = 1.23 MJ/m³, to within about 0.10 from the k-points and how they are summed.", "In meV per magnetic atom, the energy along [1 0 0.86] less that along b is made of +0.362 from spin–orbit coupling in second variation with smearing, +0.037 from removing the smearing and +0.000 from the dipolar fields between the atoms (without a sample's shape). Half the change in each element's spin–orbit energy is Rh +0.147, Pd +0.074, Pt −0.001. That splits what two elements cause together equally between them, and would add up to the first part if second order were exact. Here the shares add up to +0.220, which is far from it, so they are at best a rough guide to which element causes the anisotropy.", "Orbital moments are means over a site's atoms, projected on orthogonalised (Löwdin) atomic orbitals, in second variation, and positive where parallel to the atom's spin.", "The dipolar part is summed over the spin density of the run without spin–orbit coupling. It leaves out each atom's field on itself, taking an atom to be all the points that lie nearest to it.", "In its projected form, r²SCAN sees the spin density only along the direction that is being tested, so a tilt of the spins away from that direction has no exchange field. Symmetry lets the spins cant when they lie along some of these directions. The projected form leaves out the energy of that canting, which can exceed the whole anisotropy, and reverse its sign.", "By the DFT code's own check, second variation's spin–orbit part may be off even in sign, through terms of higher order in the coupling or too coarse a k-mesh.", "The finest k-mesh has 10,800 points. The directions' energies are summed on it by tetrahedra, which have no smearing but converge more slowly with the k-mesh. The density, the spin and orbital moments and the elements' shares have a Gaussian smearing of 0.1 eV. The PAW data and the cutoff, of 627 eV, are the defaults of the DFT code."]}, "run_times": {"this_property": ["r²SCAN single point (7 atoms, 400 k-points, spin-polarised): 27 s on 8 vCPUs (Intel Xeon).", "NumPy and SciPy, dipolar sum over the spin density: 3 s on 8 vCPUs (Intel Xeon).", "r²SCAN single point with force-theorem magnetic anisotropy, continued from the converged state, 2 runs (7 atoms, 400 k-points, spin-polarised): 4.6 min (3,200-point k-mesh for the non-self-consistent bands) and 11 min (10,800-point k-mesh for the non-self-consistent bands) on 8 vCPUs (Intel Xeon).", "Together these used 2.2 vCPU-hours."]}}